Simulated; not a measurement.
{"material": "amorphous Al₈₃Ta₁₇ oxide", "family": "amorphous high-κ oxides", "design": {"base": "Al", "second": "Ta", "second_percent": 17, "third": null, "third_percent": 0, "fourth": null, "fourth_percent": 0, "nitrogen": 0}, "nominal_atomic_percent": {"Al": 31.09, "O": 62.55, "Ta": 6.37}, "method": "One cell of this glass, which learned potentials quenched from the melt and DFT then relaxed. One cell's values scatter about the glass's. Springs kept the hot anions from pairing. So fast a quench leaves more disorder than a real glass has, and the composition may really crystallise or unmix. VASP then calculated the cells in r²SCAN+rVV10 at one k-point, without spin. A cell counts as relaxed if no force is over 0.15 eV/Å. A learned potential proposes how the ions follow a strain or a field, and directions in which it slides are pinned. That can leave one cell's modulus a fifth too high. The moduli are Voigt's averages, an upper bound. Neighbours are counted within 1.32 times the cation's usual distance to its three nearest anions, and their means are over the cations. The mean bond length averages each kind of bond's median. The formation energy is from the elements' crystals and molecules, whose runs had their own cutoff and k-meshes, with no correction. The electrons' responses are plain r²SCAN's. The spectrum is of independent electrons on a finer mesh, with the empty bands raised by HSE06's shift. Tauc's line is fitted where α is 30,000 to 200,000 per cm, and no gap is given where it ends well below the cells' lowest transitions. The index is at 633 nm, from ε∞ in a finite field, with that spectrum's dispersion.", "check_against_measurements": {"summary": "Against measurements on dense films and bulk glasses of oxides and oxynitrides, this method's mean error, and its root-mean-square error in a change, were: density 1% low and 5% (45 cases); Young's modulus 18% low and 21% (29 cases); index 1% high and 3% (34 cases); dielectric constant κ 3% low and 37% (76 cases); Tauc gap 13% low and 23% (31 cases, and 1 with no value). Over amorphous materials of all sorts, they were 1% high and 2% for 50 bond lengths, and 1% high and 13% for 53 coordination numbers. No formation energy or thermal conductivity was compared.", "properties": {"density": {"bar": "met", "least_change_taken_as_resolved": "12%"}, "Young's modulus": {"bar": "missed, with an error in a change of 21% (23% among films), against a bar of 11% and 64% for predicting no change", "least_change_taken_as_resolved": "26%"}, "refractive index": {"bar": "missed, with an error in a change of 4.1% among films, against a bar of 3.5% and 19% for predicting no change", "least_change_taken_as_resolved": "7%"}, "dielectric constant κ": {"bar": "missed, with an error in a change of 37% (45% among films), against a bar of 15% and 90% for predicting no change", "least_change_taken_as_resolved": "57%"}, "Tauc gap": {"bar": "missed, with an error in a change of 23%, against a bar of 9% and 39% for predicting no change", "least_change_taken_as_resolved": "26%"}, "mean bond length": {"bar": "missed, with an error in a change of 2.7% among films, against a bar of 2% and 22% for predicting no change", "least_change_taken_as_resolved": "4%"}, "mean coordination number": {"bar": "missed, with an error in a change of 13% (15% among films), against a bar of 10% and 69% for predicting no change", "least_change_taken_as_resolved": "17%"}}}, "atoms_in_the_cell": {"Al": 32, "O": 63, "Ta": 6}, "density_g_per_cm3": 4.252, "youngs_modulus_gpa": 154.88, "mean_coordination": 4.842, "mean_bond_length_angstrom": 1.839, "formation_energy_ev_per_atom": -3.204, "static_dielectric_constant": 10.268, "refractive_index": 1.763, "tauc_gap_ev": 4.971, "bulk_modulus_gpa": 120.996, "shear_modulus_gpa": 60.187, "electronic_dielectric_constant": 3.042, "hse06_gap_between_levels_at_gamma_ev": 4.546, "failures": [], "structure_from_the_learned_potential": {"cubic_cell_side_angstrom": 10.499, "positions_angstrom": {"Al": [[10.389, 6.143, 0.166], [7.591, 4.542, 5.758], [5.24, 0.799, 7.485], [0.623, 8.12, 2.2], [9.652, 8.488, 6.204], [2.808, 6.6, 0.435], [8.534, 7.304, 8.56], [6.054, 8.599, 7.782], [3.547, 8.673, 2.638], [2.188, 1.504, 2.566], [4.667, 5.571, 2.067], [9.038, 5.858, 3.033], [5.139, 0.618, 1.645], [2.07, 1.369, 8.659], [9.77, 0.443, 1.222], [5.197, 3.792, 4.18], [7.374, 6.52, 0.526], [8.31, 0.246, 5.854], [7.301, 9.501, 10.474], [4.053, 9.377, 9.946], [4.449, 3.068, 8.914], [1.392, 4.199, 9.335], [9.497, 0.456, 8.692], [6.224, 5.51, 8.038], [3.659, 6.414, 8.366], [1.253, 4.23, 3.662], [1.583, 10.226, 0.294], [9.199, 3.807, 1.138], [6.407, 3.535, 1.143], [7.589, 2.886, 8.697], [3.578, 3.269, 1.216], [8.337, 8.867, 3.17]], "O": [[4.614, 4.745, 8.371], [3.641, 1.496, 1.572], [7.429, 6.127, 9.307], [8.766, 9.293, 4.895], [3.35, 5.007, 1.005], [4.952, 3.685, 2.452], [8.877, 5.774, 1.198], [0.527, 0.748, 9.458], [8.601, 0.218, 10.247], [2.301, 0.84, 4.169], [9.384, 2.131, 1.837], [9.054, 1.677, 5.047], [1.91, 8.422, 3.363], [1.208, 3.105, 5.112], [3.681, 1.852, 7.667], [6.218, 5.687, 6.167], [4.912, 9.779, 8.342], [1.906, 5.732, 4.307], [3.555, 7.68, 9.716], [7.391, 4.196, 7.556], [4.917, 5.59, 3.897], [6.848, 0.591, 4.223], [6.522, 1.693, 1.934], [9.407, 10.023, 7.183], [6.688, 0.124, 6.61], [5.597, 10.017, 0.332], [9.616, 7.582, 3.022], [4.7, 10.079, 3.041], [2.562, 2.892, 9.628], [6.024, 8.361, 6.02], [8.663, 7.244, 6.86], [6.173, 5.46, 1.169], [7.445, 8.752, 8.859], [7.788, 3.766, 2.424], [6.664, 8.371, 3.611], [9.961, 7.24, 9.46], [7.604, 8.182, 1.096], [1.179, 6.797, 1.176], [1.315, 1.41, 6.962], [4.287, 0.378, 5.801], [0.594, 3.81, 7.823], [4.002, 7.183, 1.839], [1.02, 0.946, 1.475], [8.63, 10.488, 2.533], [6.011, 2.094, 8.435], [9.329, 4.281, 5.734], [2.191, 3.261, 2.55], [0.087, 4.359, 0.026], [0.153, 9.3, 0.988], [0.796, 8.067, 5.832], [6.802, 3.288, 4.712], [10.209, 4.58, 2.954], [7.825, 3.377, 10.395], [2.184, 5.743, 9.309], [2.776, 0.001, 9.474], [8.969, 2.003, 7.902], [5.009, 3.092, 0.083], [4.167, 8.097, 4.439], [3.927, 3.128, 5.147], [7.716, 5.958, 4.22], [3.079, 6.779, 6.719], [5.364, 7.058, 8.144], [2.987, 9.404, 1.095]], "Ta": [[7.981, 1.955, 3.226], [2.326, 7.321, 5.123], [10.269, 2.895, 6.455], [6.047, 6.888, 4.716], [5.573, 9.868, 4.789], [2.773, 1.778, 5.686]]}}, "structure_relaxed_by_dft": {"cubic_cell_side_angstrom": 10.491, "positions_angstrom": {"Al": [[10.388, 6.138, 0.17], [7.581, 4.542, 5.763], [5.227, 0.799, 7.476], [0.627, 8.117, 2.2], [9.646, 8.487, 6.196], [2.811, 6.595, 0.433], [8.538, 7.298, 8.551], [6.053, 8.603, 7.775], [3.552, 8.671, 2.635], [2.187, 1.501, 2.564], [4.664, 5.567, 2.064], [9.038, 5.852, 3.035], [5.137, 0.619, 1.638], [2.059, 1.37, 8.648], [9.763, 0.446, 1.217], [5.189, 3.796, 4.183], [7.373, 6.51, 0.529], [8.291, 0.244, 5.837], [7.293, 9.491, 10.467], [4.047, 9.373, 9.938], [4.442, 3.064, 8.91], [1.39, 4.2, 9.33], [9.484, 0.448, 8.685], [6.222, 5.511, 8.038], [3.663, 6.411, 8.36], [1.249, 4.221, 3.663], [1.581, 10.221, 0.292], [9.195, 3.806, 1.145], [6.405, 3.52, 1.15], [7.583, 2.883, 8.696], [3.579, 3.268, 1.218], [8.331, 8.855, 3.162]], "O": [[4.614, 4.741, 8.367], [3.641, 1.497, 1.573], [7.427, 6.126, 9.301], [8.754, 9.282, 4.887], [3.353, 5.002, 1.0], [4.95, 3.68, 2.454], [8.877, 5.768, 1.197], [0.521, 0.739, 9.452], [8.586, 0.22, 10.242], [2.303, 0.827, 4.161], [9.379, 2.131, 1.824], [9.058, 1.675, 5.049], [1.916, 8.42, 3.36], [1.2, 3.098, 5.107], [3.674, 1.851, 7.657], [6.216, 5.686, 6.167], [4.899, 9.772, 8.333], [1.9, 5.722, 4.299], [3.557, 7.677, 9.707], [7.39, 4.195, 7.559], [4.893, 5.586, 3.894], [6.861, 0.59, 4.237], [6.513, 1.691, 1.94], [9.395, 10.018, 7.173], [6.674, 0.111, 6.61], [5.595, 10.01, 0.328], [9.613, 7.574, 3.017], [4.708, 10.072, 3.034], [2.559, 2.892, 9.61], [6.02, 8.354, 6.015], [8.661, 7.232, 6.849], [6.177, 5.449, 1.176], [7.447, 8.744, 8.853], [7.785, 3.761, 2.428], [6.659, 8.361, 3.598], [9.96, 7.235, 9.456], [7.597, 8.173, 1.098], [1.183, 6.793, 1.179], [1.301, 1.414, 6.962], [4.274, 0.376, 5.793], [0.581, 3.823, 7.824], [4.006, 7.18, 1.836], [1.017, 0.943, 1.479], [8.625, 10.483, 2.533], [6.006, 2.091, 8.423], [9.317, 4.288, 5.726], [2.192, 3.258, 2.551], [0.09, 4.356, 0.034], [0.15, 9.294, 0.988], [0.803, 8.083, 5.83], [6.788, 3.289, 4.718], [10.203, 4.57, 2.947], [7.817, 3.374, 10.392], [2.187, 5.741, 9.304], [2.78, 0.017, 9.473], [8.959, 2.0, 7.899], [5.007, 3.081, 0.083], [4.174, 8.096, 4.434], [3.916, 3.141, 5.153], [7.705, 5.949, 4.204], [3.093, 6.766, 6.707], [5.366, 7.061, 8.134], [2.987, 9.398, 1.093]], "Ta": [[7.984, 1.951, 3.226], [2.325, 7.313, 5.119], [10.249, 2.897, 6.457], [6.041, 6.88, 4.706], [5.566, 9.856, 4.79], [2.763, 1.783, 5.677]]}}, "run_times": ["melt and quench on the learned potential PET-MAD-S 1.6 (with VASP's single points, to correct its pressure), 5 runs (96 to 102 atoms): 4,668 to 6,677 s each on 4 vCPUs (AMD EPYC).", "r²SCAN+rVV10 relaxation in VASP, 6 runs (96 to 102 atoms): 305 to 551 s each on 16 vCPUs (AMD EPYC).", "r²SCAN response to a field in VASP, 4 runs (96 to 102 atoms): 913 to 1,557 s each on 16 vCPUs (AMD EPYC).", "r²SCAN+rVV10 force constants in VASP, 4 runs (96 to 102 atoms): 405 to 515 s each on 16 vCPUs (AMD EPYC, Intel Xeon).", "r²SCAN+rVV10 elastic constants in VASP, 6 runs (96 to 102 atoms): 614 to 1,296 s each on 16 vCPUs (AMD EPYC).", "HSE06 levels in VASP, 4 runs (96 to 102 atoms): 93 to 208 s each on 16 vCPUs (AMD EPYC, Intel Xeon).", "r²SCAN optical spectrum in VASP, 4 runs (96 to 102 atoms): 289 to 430 s each on 16 vCPUs (AMD EPYC, Intel Xeon).", "melt and quench on the learned potential PET-MAD-S 1.6 (102 atoms): 3,416 s on 4 vCPUs (Intel Xeon)."]}